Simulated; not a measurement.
{"material": "amorphous Sb₄₉Te₅₁", "nominal_atomic_percent": {"Sb": 49.0, "Te": 51.0}, "how_its_cells_were_made": "A learned potential (a NEP) cooled 6 melts of about 100 atoms (starting temperature 1200 K) at 0.7 to 6.3 K/ps, under 0.3 GPa, and another, PET-MAD, annealed them. VASP, in r²SCAN+rVV10 without spin, then relaxed each glass's atoms and volume at 0 K. The melts were cooled under a load, which was chosen to bring six trial glasses near their measured densities. So fast a quench leaves more disorder than a real glass has, and the composition may really crystallise or unmix.", "cell": "Number 4 of 6. One cell's values scatter about the glass's.", "atoms_in_the_cell": {"Sb": 50, "Te": 52}, "structure": {"method": "A learned potential's quench, last relaxed in r²SCAN+rVV10 by our DFT code.", "cubic_cell_side_angstrom": 15.281, "positions_angstrom": {"Sb": [[6.8, 1.21, 10.75], [8.21, 0.51, 4.27], [2.47, 11.43, 5.61], [13.97, 6.88, 10.31], [4.54, 3.58, 6.37], [8.3, 6.75, 3.35], [0.29, 13.94, 2.9], [11.05, 6.52, 7.49], [2.27, 13.32, 14.84], [12.38, 0.98, 0.12], [8.44, 14.08, 10.62], [11.24, 11.9, 5.35], [2.33, 5.96, 12.53], [13.88, 6.1, 7.51], [12.04, 12.34, 13.63], [9.42, 3.84, 1.37], [7.62, 1.89, 15.08], [4.49, 14.94, 9.03], [5.2, 8.94, 10.1], [9.92, 8.78, 0.1], [13.52, 9.19, 2.44], [12.79, 13.55, 9.09], [11.53, 11.55, 1.08], [8.25, 9.06, 6.87], [1.48, 3.26, 3.27], [9.87, 11.07, 12.18], [2.18, 9.45, 2.96], [3.46, 0.24, 1.03], [4.07, 12.85, 12.65], [13.81, 10.14, 12.98], [14.83, 11.42, 9.04], [12.54, 2.57, 5.22], [11.14, 5.76, 3.41], [4.2, 7.62, 6.24], [13.37, 2.26, 11.72], [5.84, 10.53, 3.64], [10.24, 4.28, 5.83], [9.0, 13.09, 0.85], [2.2, 9.25, 0.03], [12.68, 14.2, 6.28], [6.69, 5.21, 12.33], [14.45, 8.59, 6.07], [8.25, 13.51, 7.81], [0.25, 12.14, 11.77], [10.63, 2.72, 8.64], [3.01, 0.1, 5.62], [7.76, 5.6, 9.52], [0.29, 7.39, 3.64], [15.13, 4.57, 15.17], [3.92, 2.01, 13.54]], "Te": [[3.36, 13.6, 3.31], [1.03, 3.4, 12.82], [2.64, 14.9, 11.22], [15.14, 10.82, 0.32], [11.0, 0.85, 10.75], [2.46, 10.47, 11.97], [14.74, 0.47, 9.17], [6.1, 12.5, 9.92], [8.84, 12.99, 4.24], [10.01, 15.1, 14.26], [12.53, 13.83, 2.44], [7.68, 2.82, 8.43], [15.25, 7.09, 13.8], [5.82, 10.58, 6.53], [13.85, 4.45, 3.56], [2.19, 5.31, 1.35], [15.03, 11.82, 4.82], [7.98, 6.8, 0.4], [11.68, 8.24, 4.74], [10.36, 11.39, 7.99], [4.19, 2.2, 3.83], [2.3, 13.25, 7.86], [10.61, 5.27, 10.17], [6.13, 0.05, 6.33], [4.15, 11.38, 0.39], [14.19, 0.04, 13.2], [0.83, 1.43, 1.11], [10.41, 8.31, 12.67], [12.0, 3.52, 14.01], [2.79, 2.08, 8.02], [8.54, 2.9, 12.34], [5.36, 3.69, 0.04], [2.42, 5.39, 5.75], [4.63, 8.03, 3.01], [7.18, 6.48, 6.06], [7.83, 11.33, 14.13], [4.51, 3.72, 11.21], [6.68, 15.16, 1.87], [5.22, 8.06, 12.72], [4.67, 6.43, 8.86], [13.88, 2.93, 7.99], [1.87, 9.18, 7.36], [10.71, 1.71, 2.73], [6.05, 15.26, 13.46], [1.44, 6.79, 9.95], [8.05, 8.74, 9.71], [10.22, 0.27, 6.8], [12.85, 9.51, 9.99], [8.49, 9.7, 3.39], [7.21, 4.1, 3.11], [12.34, 7.24, 0.76], [0.25, 0.66, 4.93]]}}, "density": {"method": "The volume that VASP's r²SCAN+rVV10 gave after the learned potential's quench.", "known_error": "It was about 4% under the measured density in 32 chalcogenide glasses and films.", "g_per_cm3": 5.92}, "thermal_conductivity": {"method": "Calculated by the harmonic theory of Allen and Feldman, in r²SCAN+rVV10 without spin, by our plane-wave PAW DFT code. That relaxed the cell's atoms again at its volume, to 0.003 eV/Å, and found its force constants by perturbation theory, at 300 eV and Γ. They were interpolated to 4×4×4 wavevectors. The long-ranged forces of the Born charges are left out in this cell, where the filled and empty levels at that k-point, which may be a defect's, lie within 0.5 eV, and the levels there are smeared by 0.05 eV. A mode's diffusivity sums its couplings to the others by the heat flux, and we gave that sum's delta function a Gaussian's standard deviation of 0.26 meV, which is four spacings of the lower half of the modes. The modes have Bose–Einstein statistics, and the structure is frozen at every temperature. Anharmonicity, the long free paths of sound waves, any electrons' heat and a film's interfaces are left out.", "known_error": "It usually reads low, and it failed its check on changes. For about 35 chalcogenide glasses and films at room temperature, it gave a median of about 0.75 of the measured value, and 0.6 to 1.15 for eight in ten. Most bulk selenides read about 0.7, as did Ge₂Sb₂Te₅, the best-measured film, while one laboratory's films and two Te-rich glasses mostly read high. It followed the changes among bulk Ge–Ga–Se glasses, but among like tellurides it did worse than assuming none. Other temperatures are unchecked, and many such glasses soften or crystallise below 600 K.", "cautions": ["Some of these results are doubtful; see the notes after them."], "at_300_k_w_per_m_k": 0.172, "along_x_y_and_z_at_300_k_w_per_m_k": [0.172, 0.173, 0.171], "by_temperature_w_per_m_k": {"100 K": 0.161, "150 K": 0.168, "200 K": 0.17, "250 K": 0.171, "300 K": 0.172, "400 K": 0.173, "500 K": 0.173, "600 K": 0.173}, "notes_on_the_results": {"cautions": ["In this cell, some interpolated modes away from Γ are imaginary, and are left out."]}}, "notes_on_the_results": {"remarks": ["4 of the 6 melts showed Bragg peaks at first, and ended amorphous only when cooled again, faster."]}, "run_times": ["r²SCAN+rVV10 relaxation, perturbation theory and Allen–Feldman sums in our DFT code (102 atoms): 3,603 s on 16 vCPUs (AMD EPYC)."]}